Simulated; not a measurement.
{"formula": "Sr2LaRh9", "space_group": "R-3m", "property": "optical response and colour of a metal", "method": {"name": "r²SCAN", "program": "dft", "known_error": "In our tests on 21 metals, its reflectance near 633 nm missed the measured one by 4 percentage points in the median, but by 19 to 28 in copper, TiN and AuAl₂, and in an earlier test by 38 in VN."}, "notes": ["The spectrum is that of independent particles, without local fields or spin–orbit coupling. The free electrons' damping isn't calculated, but taken as 0.1 eV. The transitions between bands are smeared by 0.1 eV, and their lifetimes, which would smooth peaks and dips, are left out.", "A reflectance is a flat surface's at normal incidence, and the colour is that of its mirror reflection in daylight. They and ε are means over polarisations. The film is free-standing and has that mean ε, and the sunlight is AM1.5G. The sphere is far smaller than the wavelength, and a value for a range is a mean over photon energy.", "r²SCAN misplaces the f levels of La, so the transitions from or to them are unreliable.", "The lowest plasmon is taken as the first energy at which ε₁ rises through zero with an ε₂ under 2, or under 5 if that zero is sharp. The strongest peak of energy loss can lie far higher. Over 8 eV ε₁ often grazes zero, so the plasmon can be many eV wide, and another zero could have counted. Its energy hasn't been tested against measurement."], "structure": {"cell": {"a": 5.347, "c": 26.455}, "sites": [["Sr", "6c", 0, 0, 0.1411], ["La", "3a", 0, 0, 0], ["Rh", "3b", 0, 0, 0.5], ["Rh", "6c", 0, 0, 0.3317], ["Rh", "18h", 0.1636, 0.8364, 0.413]], "relaxed_in": "r²SCAN", "starting_structure": "a calculated one from the Alexandria database"}, "values": {"unscreened_plasma_energy_of_free_electrons_eV": 3.4, "least_unscreened_plasma_energy_over_polarisations_eV": 2.48, "polarisation_of_plasmon_and_onset": "across c", "lowest_plasmon_eV": 9.98, "interband_onset_eV": null, "reflectance_percent": {"450 nm": 61, "550 nm": 67, "633 nm": 67, "650 nm": 66}, "permittivity_at_633_nm": {"ε1": -11, "ε2": 28}, "interband_ε2": {"0.5 eV": 131, "0.75 eV": 64, "1 eV": 52, "1.25 eV": 41, "1.5 eV": 35, "2 eV": 27, "3 eV": 12, "5 eV": 7.3}, "plasmonic_quality_−ε1/ε2_at_633_nm": 0.4, "colour_CIELAB": {"L*": 85, "a*": -1, "b*": 4, "C*": 4}, "sunlight_absorbed_by_an_opaque_piece_percent": 32, "daylight_through_a_10_nm_film_percent": 19, "width_of_hyperbolic_range_eV": 0.0, "absorption_of_a_small_sphere_in_water_um2_per_um3": {"400 to 700 nm": 14, "700 to 1350 nm": 3.7}, "mean_interband_ε2_from_800_to_2500_nm": 57}, "ground_state": {"method": "r²SCAN", "program": "dft", "energy_above_hull_meV_per_atom": 18, "magnetic_order": "none"}, "notes_on_the_results": {"notes": ["The free electrons' plasma energy is 3.40 eV (3.8 across c and 2.5 along c). The plasmon is given for light polarised across c, where the crystal conducts best. With the transitions between bands, the lowest plasmon lies at 9.98 eV, where that polarisation's ε₁ rises through zero and ε₂, with the free electrons' part, is 1.0.", "For light polarised across c, the ε₂ of the transitions between bands is already over 1 at 0.3 eV, the lowest energy that is looked at, so no onset is given. A clear window, in which it stays under 1 just above the plasmon, is looked for only where the plasmon lies under 5 eV.", "At 633 nm, depending on the polarisation, it reflects 65% across c and 71% along c, a contrast of 6 points.", "The absorption of a small sphere of it in water has no strong, clear peak between 0.5 and 5 eV, but rises to 74 μm² per μm³ by 5 eV. The sphere's plasmon needs ε₁ near −3.5 and a small ε₂.", "From 0.3 eV, the lowest energy that is looked at, to 0.37 eV, ε₁ is negative for one polarisation and positive for another. But to count as hyperbolic it has to be larger in size than ε₂ in both, and no such range is 0.05 eV wide. Within that stretch it comes nearest at 0.30 eV, where ε is −119 + 264i across c and 34 + 271i along c."]}, "run_times": {"this_property": ["r²SCAN single point with independent-particle optics (12 atoms, 256 k-points, 225 bands, k·p interpolation between the k-points): 2.7 min on 4 vCPUs (AMD EPYC)."]}}